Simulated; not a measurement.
{"formula": "Cs2TcCl5F", "space_group": "I4mm", "property": "effective masses", "method": {"name": "r²SCAN+rVV10 without spin–orbit coupling or phonons, as the bare bands' conductivity masses, averaged over each edge's carriers at 300 K", "program": "The DFT code and BoltzTraP2 26.3.1"}, "notes": ["A carrier's mass is the harmonic mean over directions.", "The distance to the next band is the least at one k-point, among the states within 0.1 eV of the edge.", "The masses are averaged over magnetic domains.", "The moments are held in their order, which a real crystal may have lost at 300 K. Another order, even of nearly the same energy, can halve or double a heavy mass.", "Values are capped at 50 mₑ. A heavier mass is only rough, and the interpolation's noise can make it far too light.", "The remaining notes are on the crystal's structure and ground state.", "Without a U, the gap in r²SCAN+rVV10 of a compound with moments on an open d shell can be several times too narrow.", "r²SCAN+rVV10 can choose the wrong magnetic order, or give one to a crystal that really has none."], "caution": "Some of these results are doubtful; see the notes after them.", "values": {"electron_mass_mₑ": 41, "electron_masses_by_direction_mₑ": {"in the ab plane": 36, "along c": "over 50"}, "electron_density_of_states_mass_mₑ": 15, "effective_density_of_conduction_states_at_300_K_per_cm3": 1.5e+21, "distance_to_the_next_conduction_band_of_its_spin_eV": 0.09, "hole_mass_mₑ": 6.1, "hole_masses_by_direction_mₑ": {"in the ab plane": 7.9, "along c": 4.3}, "hole_density_of_states_mass_mₑ": 6.1, "effective_density_of_valence_states_at_300_K_per_cm3": 3.8e+20, "distance_to_the_next_valence_band_of_its_spin_eV": 0.02}, "structure": {"cell": {"a": 7.064, "c": 10.214}, "sites": [["Cs", "4b", 0, 0.5, 0], ["Tc", "2a", 0, 0, 0.2494], ["Cl", "2a", 0, 0, 0.0178], ["Cl", "8c", 0.2369, 0.2369, 0.2514], ["F", "2a", 0, 0, 0.4391]], "relaxed_in": "r²SCAN+rVV10", "starting_structure": "a calculated one from the Alexandria database"}, "ground_state": {"method": "r²SCAN+rVV10", "program": "dft", "energy_above_hull_meV_per_atom": 22, "magnetic_order": "antiferromagnetic"}, "notes_on_the_results": {"notes": ["Electrons: 35.9 mₑ in the ab plane and 57 along c, with a harmonic mean of 41.0. Their density-of-states mass, with all bands and valleys, is 15.3 mₑ. At the edge's own wavevector, the next band of its spin lies 0.26 eV higher. Among the states within 0.1 eV of the edge, that vertical distance falls to about 0.09 eV.", "The magnetic cell is twice as large as the crystal's primitive cell. That folds the bands, so the next band can be the same one, brought from another wavevector."], "on_the_method": {"known_error": "We have no test on magnets or on bands as narrow as its electrons' and holes', whose masses depend strongly on the functional, and whose real carriers often hop as small polarons."}}, "run_times": {"this_property": ["r²SCAN+rVV10 single point with band energies, 6 runs (18 atoms, 72 k-points, spin-polarised): from 17 s (bands at 26 k-points) to 83 s (bands at 320 k-points) on 16 vCPUs, summing to 6.2 min.", "BoltzTraP2, band interpolation and Boltzmann transport (18 atoms, 12 bands, 223 irreducible k-points): 5 s on 4 vCPUs (AMD EPYC).", "Together these used 1.7 vCPU-hours."]}}